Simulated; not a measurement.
{"formula": "Na3UTe4", "space_group": "P2/c", "property": "magnetic ground state among collinear orders", "method": {"name": "r²SCAN+rVV10", "program": "dft", "known_error": "On compounds of Ce, Yb and the actinides in our tests, it told rightly whether a magnet has a net moment or is an antiferromagnet in 29 of 41, and gave moments to 30 of 43 that have no magnetic order. Its competing phases and elements may have used any of our builds. Put on one zero, their energies agreed within 0.13 meV per atom in nine of ten, but about one magnetic run in fifty ended in another state."}, "notes": ["The moments are spins alone, and a site's is that within a sphere whose radius is about 0.4 of its atom's shortest bond.", "A label such as Te1 counts that element's sites, in the structure's order.", "The values with spin–orbit coupling rest on a further run, with no atom moved and the spins started along c. All the others leave it out. A small change in an actinide's spin doesn't show that the coupling matters little.", "A partly filled 5f shell has several states in r²SCAN, and a calculation can end in one that is up to 0.1 eV per atom above the lowest, with another gap and another ranking of the magnetic orders.", "The moments on uranium are the spins alone, without the orbital moment, which opposes the spin and is usually as large or larger. The real moments on uranium, and their order, may be quite different, or they may vanish.", "The fillings of the 5f orbitals in these states weren't compared, so some of the difference between them may not be a coupling of the spins.", "With moments on an open 5f shell, the gap in r²SCAN+rVV10 was typically one to two thirds of HSE06's in our tests, both without spin–orbit coupling, which may narrow them."], "caution": "Some of these results are doubtful; see the notes after them.", "values": {"magnetic_order": "antiferromagnetic", "kind_of_order_is_decided_in_this_method": true, "net_moment_μB_per_formula_unit": 0.0, "site_moments_μB": {"U": [1.72, -1.72], "Te1": [0.08, -0.08]}, "with_spin_orbit": {"sizes_of_spin_moments_μB": {"U": 1.52}}, "without_it_on_the_same_k_points": {"sizes_of_spin_moments_μB": {"U": 1.72}}, "list_of_orders": [{"order": "the ground state's order (spins opposed in all of the U–U pairs at 4.55 Å, none at 7.62 Å and all at 7.76 Å)", "energy_meV_per_magnetic_atom": -34}, {"order": "spins opposed in all of the U–U pairs at 4.55 Å, all at 7.62 Å and all at 7.76 Å", "energy_meV_per_magnetic_atom": -32}, {"order": "spins opposed in all of the U–U pairs at 4.55 Å, all at 7.62 Å and none at 7.76 Å", "energy_meV_per_magnetic_atom": -31}, {"order": "spins opposed in all of the U–U pairs at 4.55 Å, none at 7.62 Å and none at 7.76 Å", "energy_meV_per_magnetic_atom": -30}, {"order": "parallel spins", "energy_meV_per_magnetic_atom": 0}]}, "structure": {"cell": {"a": 7.761, "b": 9.014, "c": 7.684, "beta": 109.97}, "sites": [["Na", "2e", 0, 0.1135, 0.25], ["Na", "2e", 0, 0.6298, 0.25], ["Na", "2f", 0.5, 0.8807, 0.25], ["U", "2f", 0.5, 0.3648, 0.25], ["Te", "4g", 0.2569, 0.1405, 0.0168], ["Te", "4g", 0.273, 0.3895, 0.4988]], "relaxed_in": "r²SCAN+rVV10", "starting_structure": "a calculated one from the Alexandria database"}, "ground_state": {"method": "r²SCAN+rVV10", "program": "dft", "energy_above_hull_meV_per_atom": 21}, "notes_on_the_results": {"notes": ["By their coarse meshes of k-points, the list's energies can be several meV off.", "Spins are opposed in all of the U–U pairs at 4.55 Å. The spins form (110) layers 1.5 to 4.1 Å apart, two up and two down.", "This is the lowest state found from 11 collinear starts. The list's distances and energies, per U, are from rougher runs with fewer k-points, on the structure relaxed from parallel spins. With the full k-points, and relaxed only where that promised a gain, this state lies 36 meV per U below parallel spins. Relaxing this order promised next to no gain, so its structure is the one to which the parallel start relaxed. The list leaves out further states, from −21 up.", "The ground state's band edges weren't searched for again with spin–orbit coupling, so its gap with that may be too wide."]}}